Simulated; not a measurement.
{"formula": "Ho3PON4", "space_group": "I4/mcm", "property": "surface energy and band edges", "of": {"face": "(1 0 1)", "termination": "half a plane of ON2, with Ho at 0.91 Å, N at 1.09 Å, HoP at 1.32 Å, N at 1.55 Å, Ho at 1.73 Å, ON2 at 2.67 Å and Ho at 3.62 Å beneath it as cut"}, "method": {"name": "r²SCAN on a slab", "program": "our DFT code", "known_error": "In our r²SCAN tests on ten faces, ionisation energies were 0.8 eV too low on average and up to 1.7 (MgO and ZnO), and seven faces' affinities 0.4 eV off on average and up to 1.2; the surface energy is untested."}, "notes": ["The cut leaves half of one plane on each side, and a face that ends in a whole plane can have very different values.", "The band edges leave out the 4f levels of Ho, which may really lie in the gap and set the ionisation energy or the affinity.", "The slab is bare and stoichiometric. A learned potential (PET-OMat) chose its cut and starting positions, from which r²SCAN relaxed it, with its middle held. A reconstruction may have been missed.", "The remaining notes are on the crystal's structure and ground state.", "Ho is calculated as trivalent, with its 4f electrons held in the core, so their moment and levels are left out. Its PAW file is pslibrary's, regenerated with an added f projector that was set by agreement with VASP.", "The gap in r²SCAN is usually too narrow, but the 4f levels that are left out, above all Pr's and Tb's, can really lie inside a wide gap, and make the real one narrower still."], "caution": "Some of these results are doubtful; see the notes after them.", "values": {"surface_energy_J_per_m2": 1.63, "ionisation_energy_eV": 4.7, "electron_affinity_eV": 2.66, "gap_at_face_eV": 2.05, "tensile_surface_stress_averaged_over_directions_N_per_m": 1.6, "outer_atoms_move_out_from_slab_middle_A": {"N": -0.35, "O": -0.27}}, "structure": {"cell": {"a": 6.302, "c": 10.531}, "sites": [["Ho", "4a", 0, 0, 0.25], ["Ho", "8h", 0.1747, 0.6747, 0], ["P", "4b", 0, 0.5, 0.25], ["O", "4c", 0, 0, 0], ["N", "16l", 0.142, 0.642, 0.3495]], "relaxed_in": "r²SCAN", "starting_structure": "a calculated one from the Open Quantum Materials Database", "slab": {"atoms": 108, "thickness_A": 16.2, "surface_cell": {"a": 6.9, "b": 11.27, "gamma": 95.8}}}, "ground_state": {"method": "r²SCAN", "program": "our DFT code", "energy_above_hull_meV_per_atom": 0, "magnetic_order_without_4f_moments": "none"}, "notes_on_the_results": {"notes": ["Those differ slightly, which adds to the error of any difference between the runs, and can by itself fail a check.", "A calculation of the band edges in HSE06 failed.", "The surface stress isn't converged with thickness: a thinner slab gives 1.3 N/m.", "The cut breaks 25.9 Ho–N (2.28 to 2.64 Å) and 7.8 Ho–O (2.33 to 2.63 Å) bonds per nm², besides 2.6 Ho–Ho (3.11 Å) contacts, for the two new faces together."]}, "run_times": {"this_property": ["The learned potential PET-OMat, first guess at the structure, which DFT may not use (18 atoms): 9 s on 4 vCPUs (Intel Xeon).", "The learned potential PET-OMat, screening and relaxations of candidate slabs, 3 runs (at most 128 atoms): from 94 s (1 face) to 6.1 min (12 faces) on 16 vCPUs (Intel Xeon), summing to 9.8 min.", "Our DFT code, r²SCAN relaxation in a fixed cell, 7 runs (cell with vacuum): from 26 s (72 atoms, 6 k-points, 7 steps) to 62 s (108 atoms, 24 k-points, 4 steps) on 16 vCPUs, summing to 4.5 min.", "Our DFT code, r²SCAN single point, 9 runs: from 9 s (18 atoms, 165 k-points) to 56 s (18 atoms, 1,134 k-points) on 16 vCPUs, summing to 4.2 min.", "Our DFT code, r²SCAN single point, 2 runs: 26 s (36 atoms, 30 k-points) and 26 s (18 atoms, 72 k-points) on 4 vCPUs (Intel Xeon).", "Our DFT code, r²SCAN single point with band energies, 2 runs (108 atoms, cell with vacuum): 49 s (6 k-points, bands at 17 k-points) and 67 s (9 k-points, bands at 16 k-points) on 16 vCPUs (AMD EPYC).", "Our DFT code, r²SCAN single point with band energies, 2 runs (18 atoms, bands at 1 k-point): 9 s (32 k-points) and 11 s (75 k-points) on 4 vCPUs (Intel Xeon).", "Our DFT code, HSE06 single point with band energies (18 atoms, 75 k-points, bands at 3 k-points): 1.9 min on 16 vCPUs (AMD EPYC).", "Our DFT code, HSE06 single point, unfinished, 2 runs (72 atoms, cell with vacuum): 5.0 h (4 k-points) and 5.0 h (8 k-points) on 16 vCPUs.", "Our DFT code, HSE06 single point (72 atoms, 4 k-points, cell with vacuum): 2.6 h on 16 vCPUs (Intel Xeon).", "Our DFT code, r²SCAN single point, 2 runs (cell with vacuum): 66 s (72 atoms, 8 k-points) and 4.8 min (108 atoms, 54 k-points) on 16 vCPUs.", "Our DFT code, r²SCAN single point with band energies (108 atoms, 54 k-points, bands at 14 k-points, cell with vacuum): 13 min on 16 vCPUs (Intel Xeon).", "Together these used 213 vCPU-hours.", "These runs were for 3 cuts of its faces together."]}}